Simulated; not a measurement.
{"property": "capture of carriers at a defect's level", "host": "β-Ga₂O₃", "formula": "Ga2O3", "space_group": "C2/m", "defect": "C on a site of O next to Ge on a site of Ga", "symbol": "C_O–Ge_Ga", "level": "(+2/+1)", "lies_on": "site 1 of Ga's 2 kinds (4 O at a mean 1.84 Å in the crystal) and site 3 of O's 3 kinds (3 Ga at a mean 1.87 Å in the crystal)", "series": ["Capture at the levels of C_O–Ge_Ga in β-Ga₂O₃", "Capture at the (+2/+1) level of C_O in β-Ga₂O₃, alone and with a neighbouring defect", "Capture at the (+2/+1) level of Ge_Ga in β-Ga₂O₃, alone and with a neighbouring defect"], "method": "Every value is calculated by DFT, and not measured, in our plane-wave PAW DFT code. Each is under its method's name: the screened hybrid HSE06; DD-r²SCAN, which is r²SCAN with a share of 1/ε∞ = 0.265 of unscreened exact exchange; the middle-range hybrid HISS; or plain r²SCAN, whose gap is too narrow. The cell has 170 sites, on r²SCAN's lattice, with one mean-value k-point and smooth cutoffs centred on 510 eV (HSE06 and HISS) and 540 eV (DD-r²SCAN and r²SCAN). Each charge's start came from a search of many sites, shapes and spins in r²SCAN and HSE06, on an earlier build. HSE06 relaxed those starts. To find two states that a downhill path joins, one charge's structure is then given the other charge and relaxed. Each method relaxed both states at those spins, and followed each along the line through the minima, with closed shells kept unpolarised. Lower electronic states were searched for at both minima's structures, and not at the other points. The points take a looser SCF tolerance than the default, which moved a test's energy by under 0.2 meV. Where the carrier leaves its orbital on the defect, the difference of the two curves is extended as a straight line. Levels have Kumagai and Oba's correction (Phys. Rev. B 89, 195205), and count from that method's own band edges. The ions beyond the cell are added, as a second vibration that a point charge displaces, to the relaxation energies, Huang–Rhys factors, light, barriers and cross-sections. Cross-sections follow Alkauskas, Yan and Van de Walle (Phys. Rev. B 90, 075202), on each method's anharmonic curves. All take HSE06's electron–phonon coupling with the bands within 26 meV of the edge, uncorrected for the cell's charge, and a point charge's Sommerfeld factor at HSE06's harmonic mean mass. That analysis is by our own code. There is no spin–orbit coupling, dispersion term, vibrational entropy or narrowing of the gap by vibrations.", "lab_check": {"result": "This kind missed most of the marks that were set before it was compared with measurements. Only its levels passed. The figures are HSE06's, mostly for Si, Ge and GaN, and no gate oxide or silicon nitride was checked.", "levels": "Passed in HSE06 and DD-r²SCAN, and missed in the other two. 55 of 57 were found, and missed by 0.13 eV on average (10% of the gap), and by up to 0.67. DD-r²SCAN's missed by 0.13, HISS's by 0.18 and r²SCAN's by 0.28. Differences within a host missed by 0.14 eV, which is 90% of their mean size, though those over 0.2 eV had the right sign in 93% of pairs. The only three in oxides (Ga₂O₃ and ZnO) were all about 0.4 eV too shallow (34 to 71% of their depth). HSE06's gaps of GaN and AlN are 8% too narrow, and the other hybrids' 5 to 16% too wide. Oxides' gaps may be further off.", "relaxation_energies": "Missed. 20 were too large by 0.17 eV on average (53% of the measured mean), as an offset and not a factor, and the other hybrids' were larger still. In GaN about 0.07 eV of that comes from how the measured ones are defined. Changes within a host were good to 28%, and those over 0.1 eV had the right sign in 96% of pairs. Ten phonon energies were 37% too low, largely as they leave out the ions beyond the cell.", "light": "Missed. All 16 energies were too low, by 0.45 eV on average (17%; DD-r²SCAN's missed by 12% and HISS's by 11%) and by up to 1.3 in ZnO, though changes over 0.2 eV within a host all had the right sign. Ten widths in GaN were within 11% on average, but their order was unreliable.", "cross_sections": "Missed badly. 30 of 44 got a value. The 16 that release under three times their relaxation energy were off by a median factor of 10, and by up to 10⁵. The other 14 were off by a median factor of about 6,000, and by up to 10¹⁰ or more, nearly all too low, as were all 7 at attractive centres.", "barriers": "Missed. The cross-sections' own had a value for only 11, which missed by 0.02 eV on average, or as much as their size. Of the 16 classical barriers on the curves, 8 were under 0.1 eV, and the rest were 0.12 to 2.3 eV. So a high barrier or a small cross-section here doesn't show that the real capture is slow."}, "known_error": "A random sample, of 69 levels of 25 defects, was repeated in HSE06 in a cell about twice as large, at one k-point. In gaps over 2 eV the levels moved by 0.3% of the gap on average, the relaxation energies by 1.5% of their mean and the barriers by 5% of theirs. In narrower gaps those were 1.3%, 7% and 27%, the last mostly in a few cases. Cross-sections typically moved under twofold, but at worst by over 10⁵ (in Ge). By the later, fuller set of those repeats, about one in nine distances between the minima, and one in seven Huang–Rhys factors, moved by 10% or more. Searching 26 crossings in all coordinates changed their barriers by about 20% of their mean, and lowered 5 by over 0.1 eV. In a small cell, VASP's HSE06 repeated 172 sums of the two relaxation energies to 0.3% of their mean in the wider gaps, and to 0.5% in the narrower. In one more it ended in another electronic state, and was 55% higher. A barrier that rests on an extended curve is rough. Searching 61 defects again, with three times the random moves, found a lower state at 7 of their 183 stable charges (4%).", "definitions": "Q is the mass-weighted distance along the straight line from the higher charge's minimum (x = 0) to the lower's (x = 1). A charge's relaxation energy is its energy at the other's structure above its own minimum. Its phonon energy is from the cell's curvature along Q about that minimum, and its Huang–Rhys factor counts the phonons in its relaxation. A barrier on the curves is the least classical energy at which the two states meet, with the carrier at its band's edge. Tunnelling or a crossing off the line can make a real activation energy far lower, and a repulsive centre's field adds to it. Marcus's is (released − λ)²/4λ, for the mean relaxation energy λ, where the two are within twofold. A capture is inverted if it releases more than the final charge's relaxation energy. Light's energies are vertical ones, between the level and that band's edge. They're given where they lie in the gap and both charges keep the carrier on the defect, and don't show that it glows. A width is at half height, for a Gaussian. It takes one vibration along the line for all those in the cell, and so is narrower than they would give wherever soft and stiff ones both take part. A cross-section is for direct capture by many phonons alone, into one final structure, and is the coefficient over √(3kT/m), with the density-of-states mass. It leaves out capture through excited or hydrogen-like states, other vibrations, Auger capture and light, so a real one can be far larger. The carrier is taken to be in its band, though many oxides trap holes by themselves. A host's atom between the sites, with an empty site beside it, has sometimes just swung aside by about 1 Å, with its bonds whole. A small v is a vacancy.", "notes_with_values_in_HSE06_unless_they_name_another_method": ["In this host HSE06 traps a hole with no defect, about 0.24 eV from its band's edge. So a defect binds one only by as much as its level is deeper than that.", "Some of these results are doubtful; see the notes after them."], "band_gap_eV": {"HSE06": 4.21, "DD-r²SCAN": 5.54, "HISS": 5.39, "r²SCAN": 3.02}, "level_above_valence_band_eV": {"HSE06": 1.32, "DD-r²SCAN": 2.1, "HISS": 1.97, "r²SCAN": 0.54}, "distance_between_the_minima_u½Å": {"HSE06": 2.44, "DD-r²SCAN": 2.57, "HISS": 2.68, "r²SCAN": 2.27}, "longest_move_of_an_atom_Å": {"HSE06": 0.17, "DD-r²SCAN": 0.19, "HISS": 0.2, "r²SCAN": 0.17}, "part_of_each_relaxation_energy_from_ions_beyond_the_cell_eV": 0.3, "states": [{"charge": 2, "net_spin_μB": 1, "structure_in_HSE06": "One C lies 0.73 Å from a 3-fold site of O, with 1 O at 1.42 Å, 1 Ge at 1.94 Å and 2 Ga at 2.00 to 2.30 Å. One Ge lies on a 4-fold site of Ga, with 3 O at 1.76 to 1.80 Å and 1 C at 1.94 Å. Those two atoms are 1.94 Å apart.", "relaxation_is_a_rough_one_from_an_extended_curve_in": "r²SCAN", "relaxation_energy_eV": {"HSE06": 1.19, "DD-r²SCAN": 1.34, "HISS": 1.4, "r²SCAN": 1.03}, "phonon_energy_meV": {"HSE06": 36, "DD-r²SCAN": 37, "HISS": 36, "r²SCAN": 36}, "Huang_Rhys_factor": {"HSE06": 28.0, "DD-r²SCAN": 32.0, "HISS": 34.0, "r²SCAN": 24.0}}, {"charge": 1, "net_spin_μB": 0, "structure_in_HSE06": "One C lies 0.60 Å from a 3-fold site of O, with 1 O at 1.55 Å, 1 Ge at 1.91 Å and 2 Ga at 1.97 to 2.01 Å. One Ge lies on a 4-fold site of Ga, with 3 O at 1.78 to 1.81 Å and 1 C at 1.91 Å. Those two atoms are 1.91 Å apart.", "relaxation_energy_eV": {"HSE06": 1.47, "DD-r²SCAN": 1.62, "HISS": 1.69, "r²SCAN": 1.33}, "phonon_energy_meV": {"HSE06": 43, "DD-r²SCAN": 44, "HISS": 44, "r²SCAN": 43}, "Huang_Rhys_factor": {"HSE06": 31.0, "DD-r²SCAN": 34.0, "HISS": 36.0, "r²SCAN": 28.0}}], "electron_capture": {"reaction": "C_O–Ge_Ga(+2) + e⁻ → C_O–Ge_Ga(+1)", "centre": "attractive", "energy_released_eV": {"HSE06": 2.89, "DD-r²SCAN": 3.44, "HISS": 3.42, "r²SCAN": 2.49}, "barrier_rests_on_an_extended_curve_in": "r²SCAN", "Marcus's_barrier_eV": {"HSE06": 0.45, "DD-r²SCAN": 0.65, "HISS": 0.57, "r²SCAN": 0.36}, "emitted_light_eV": {"HSE06": 1.42, "DD-r²SCAN": 1.82, "HISS": 1.73, "r²SCAN": 1.16}, "its_width_at_0_K_eV": {"HSE06": 0.63, "DD-r²SCAN": 0.65, "HISS": 0.66, "r²SCAN": 0.62}, "absorbed_light_that_frees_the_carrier_eV": {"HSE06": 4.08, "DD-r²SCAN": 4.78, "HISS": 4.82}, "doubts_on_the_cross_section": "An attractive centre often captures much faster through its hydrogen-like states.", "direct_multiphonon_cross_section_at_300_K_cm²": {"HSE06": 8.1e-19, "DD-r²SCAN": 1.3e-20, "HISS": 5.2e-20, "r²SCAN": 7.4e-18}, "its_range_among_the_hybrids_in_decades": 1.8, "in_HSE06": {"coupling_eV_per_u½Å": 0.0048, "coupling_taken_at": "C_O–Ge_Ga(+1)", "Sommerfeld_factor_at_300_K": 15.0, "coefficient_at_300_K_cm³_per_s": 1.8e-11, "cross_section_cm²": {"150 K": 2.3e-19, "450 K": 2.8e-18}, "its_activation_energy_near_300_K_eV": 0.07}}, "hole_capture": {"reaction": "C_O–Ge_Ga(+1) + h⁺ → C_O–Ge_Ga(+2)", "centre": "repulsive", "energy_released_eV": {"HSE06": 1.32, "DD-r²SCAN": 2.1, "HISS": 1.97, "r²SCAN": 0.54}, "barrier_rests_on_an_extended_curve_in": "r²SCAN", "barrier_on_the_curves_eV": {"HSE06": 0.0, "HISS": 0.09, "r²SCAN": 0.07}, "Marcus's_barrier_eV": {"HSE06": 0.0, "DD-r²SCAN": 0.06, "HISS": 0.03, "r²SCAN": 0.09}, "emitted_light_eV": {"HSE06": 0.13, "DD-r²SCAN": 0.76, "HISS": 0.57}, "its_width_at_0_K_eV": {"DD-r²SCAN": 0.55}, "absorbed_light_that_frees_the_carrier_eV": {"HSE06": 2.79, "DD-r²SCAN": 3.72, "HISS": 3.66, "r²SCAN": 1.87}, "doubts_on_the_cross_section": "A point charge overstates the repulsion of so heavy or weakly screened a carrier.", "direct_multiphonon_cross_section_at_300_K_cm²": {"HSE06": 1.4e-19, "DD-r²SCAN": 4.3e-21, "HISS": 2.4e-20, "r²SCAN": 1e-20}, "its_range_among_the_hybrids_in_decades": 1.5, "in_HSE06": {"coupling_eV_per_u½Å": 0.02, "coupling_taken_at": "C_O–Ge_Ga(+2)", "Sommerfeld_factor_at_300_K": 1.4e-05, "coefficient_at_300_K_cm³_per_s": 8.4e-13, "cross_section_cm²": {"150 K": 4.9e-21, "450 K": 6.2e-19}, "its_activation_energy_near_300_K_eV": 0.11}}, "agreement_between_methods": {"the_level_lies": {"in the gap's lower half": "HSE06, DD-r²SCAN, HISS and r²SCAN"}, "the_lower_barrier_on_the_curves_is": {"the hole's": "HSE06, DD-r²SCAN, HISS and r²SCAN"}, "the_electron's_capture_is": {"inverted": "HSE06, DD-r²SCAN, HISS and r²SCAN"}, "the_hole's_capture_is": {"inverted": "HSE06, DD-r²SCAN and HISS", "not inverted": "r²SCAN"}, "range_of_λ_among_the_hybrids_as_percent_of_its_mean": 15}, "atoms_in_HSE06": {"orbital_that_takes_the_carrier": "By Löwdin's projections at x = 0.5 and one k-point, which can make like atoms differ, it has 50% on C1 (mostly p), 7% on Ga2 (mostly p), 6% on O1 (mostly p) and 6% on O5 (mostly p), and 2% on the half of the atoms that is furthest from the defect.", "bonds_and_near_distances_that_change_most_Å_from_+2_to_+1": ["Ga2–C1 2.304 → 2.007", "C1–O1 1.421 → 1.548", "Ga2–O6 2.075 → 2.189", "Ga2–O5 2.109 → 2.213", "Ga3–O1 2.324 → 2.225", "Ga2–O8 1.908 → 1.974"], "columns": "atom | place at x = 0, in Å from the defect's middle | move to x = 1, in Å | moments at x = 0 and 1, in μB | Bader charges likewise", "nearest_atoms": ["C1 | 0.39 0.77 0.44 | 0.14 0.01 -0.10 | 0.49 0.00 | -0.35 -0.77", "Ge1 | -0.39 -0.77 -0.44 | 0.03 0.06 -0.01 | 0.04 0.00 | 2.27 2.23", "O1 | 0.20 0.77 1.85 | -0.01 0.01 0.00 | 0.09 0.00 | -1.24 -1.19", "O2 | 0.53 -2.26 -0.26 | 0.00 0.02 -0.01 | 0.00 0.00 | -1.32 -1.33", "O3 | -0.79 -0.70 -2.16 | -0.01 0.00 -0.01 | 0.00 0.00 | -1.32 -1.33", "O4 | -1.80 -0.79 0.69 | 0.02 0.00 -0.01 | 0.02 0.00 | -1.33 -1.34", "Ga1 | -0.38 2.37 -0.48 | 0.00 -0.05 0.00 | 0.04 0.00 | 1.84 1.80", "Ga2 | 2.67 0.82 0.07 | -0.14 -0.02 -0.02 | 0.09 0.00 | 1.97 1.89", "O5 | 2.40 -0.74 1.46 | 0.02 -0.11 0.06 | 0.05 0.00 | -1.32 -1.34", "O6 | 2.40 2.33 1.48 | 0.01 0.10 0.04 | 0.03 0.00 | -1.33 -1.34", "Ga3 | -2.10 0.84 2.13 | 0.09 -0.01 -0.04 | 0.01 0.00 | 2.02 2.02", "O7 | 2.73 -0.70 -1.08 | 0.10 -0.05 -0.01 | 0.03 0.00 | -1.33 -1.34", "O8 | 4.45 0.79 0.74 | -0.08 0.00 0.01 | 0.00 0.00 | -1.35 -1.34"]}, "curves_in_HSE06": {"columns": "x | Q in u½Å | the cell's energy in eV above its own minimum, of C_O–Ge_Ga(+2) | of C_O–Ge_Ga(+1). Brackets mark a point that the curve leaves out, as one charge's electrons are changing their state there or before it, and a dash one that wasn't obtained.", "points": ["-1.62 | -3.95 | 2.600 | –", "-1.20 | -2.92 | 1.404 | (4.843)", "-0.79 | -1.93 | 0.606 | 3.491", "-0.39 | -0.95 | 0.145 | 2.186", "0.00 | 0.00 | 0.000 | 1.173", "0.25 | 0.61 | 0.058 | 0.676", "0.50 | 1.22 | 0.230 | 0.309", "0.75 | 1.83 | 0.511 | 0.080", "1.00 | 2.44 | 0.897 | 0.000", "1.33 | 3.25 | 1.572 | 0.155", "1.65 | 4.02 | (2.271) | 0.622", "1.96 | 4.76 | – | 1.429", "2.25 | 5.49 | – | 2.639"]}, "host_crystal": {"primitive_cell_Å": ["0.0000 3.0398 0.0000", "-1.3888 0.0000 5.6410", "6.1283 -1.5199 0.0022"], "supercell_matrix": [[-2, -2, -1], [-4, 1, 0], [1, -1, -2]], "nearest_image_Å": 12.6, "means_over_directions_in_r²SCAN": {"optical_permittivity": 3.78, "static_permittivity": 11.0, "mean_longitudinal_optical_phonon_meV": 80}, "masses_of_one_band_and_valley_in_HSE06": {"electron": {"density_of_states": 0.27, "harmonic_mean": 0.27}, "hole": {"density_of_states": 3.7, "harmonic_mean": 3.6}}}, "notes_on_the_results": {"notes_with_values_in_HSE06_unless_they_name_another_method": ["C_O–Ge_Ga(+2) is never the lowest charge (a negative U), by at least 0.46 eV: +3 and +1 are equal at 1.78 eV from the valence band's edge, though their lowest states and its own aren't all on one kind of site.", "In the search for starts this pair at +2 lay above its separated parts at every Fermi level, so there it isn't bound, and would last only while they can't move."]}, "run_times": ["HSE06 relaxation and search for lower electronic states in our DFT code, 3 runs (170 atoms): 21 to 30 s each on one H100.", "HSE06 in our DFT code: both charges' relaxations, the points of both curves, and the searches for lower electronic states (170 atoms): 180 s on one H100.", "HSE06 relaxation of the perfect supercell, and band edges in the primitive cell, in our DFT code (170 atoms): 19 s on one H200.", "HSE06 electron–phonon couplings with the band edges in our DFT code (170 atoms): 190 s on one H100.", "DD-r²SCAN in our DFT code: both charges' relaxations, the points of both curves, and the searches for lower electronic states (170 atoms): 269 s on one H100.", "DD-r²SCAN relaxation of the perfect supercell, and band edges in the primitive cell, in our DFT code (170 atoms): 17 s on one H200.", "HISS in our DFT code: both charges' relaxations, the points of both curves, and the searches for lower electronic states (170 atoms): 247 s on one H100.", "HISS relaxation of the perfect supercell, and band edges in the primitive cell, in our DFT code (170 atoms): 51 s on one H200.", "r²SCAN in our DFT code: both charges' relaxations, the points of both curves, and the searches for lower electronic states (170 atoms): 1,057 s on 32 vCPUs (AMD EPYC 9755).", "r²SCAN relaxation of the perfect supercell, and band edges in the primitive cell, in our DFT code (170 atoms): 20 s on 32 vCPUs (AMD EPYC)."]}